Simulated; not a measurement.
{"formula": "CrNiP2", "space_group": "P6_3/mmc", "property": "magnetic ground state among collinear orders", "method": {"name": "r²SCAN", "program": "dft", "known_error": "On metals of V to Ni other than oxides and halides in our tests, it told rightly whether a magnet has a net moment or is an antiferromagnet in 82 of 96, made strong magnets' net moments 14% too large on average, and gave moments to 13 of 22 that have no magnetic order. Its competing phases and elements may have used any of our builds. Put on one zero, their energies agreed within 0.13 meV per atom in nine of ten, but about one magnetic run in fifty ended in another state."}, "notes": ["The moments are spins alone, and a site's is that within a sphere whose radius is about 0.4 of its atom's shortest bond.", "r²SCAN puts the magnetic metals Cr, Fe and Co too low in energy beside many of their compounds, so one that has been made can seem unstable, most of all where that element is among its competing phases.", "Plain r²SCAN's moments in the antiferromagnetic metals that we tested were about right where the measured ones are large, but 1 to 2 μB too high where those are about 2 μB or less. Plain r²SCAN also gives moments, small or large, to many metals that have no magnetic order."], "caution": "Some of these results are doubtful; see the notes after them.", "values": {"magnetic_order": "antiferromagnetic", "kind_of_order_is_decided_in_this_method": true, "net_moment_μB_per_formula_unit": 0.0, "site_moments_μB": {"Cr": [1.17, -1.17]}, "list_of_orders": [{"order": "the ground state's order (spins opposed in 2/3 of the Cr–Cr pairs at 3.27 Å, all at 5.32 Å and 1/3 at 5.67 Å)", "energy_meV_per_magnetic_atom": -12.7}, {"order": "spins opposed in 2/3 of the Cr–Cr pairs at 3.27 Å, all at 5.32 Å and 2/3 at 5.67 Å (0.8 μB on Cr)", "energy_meV_per_magnetic_atom": -2.3}, {"order": "spins opposed in 2/3 of the Cr–Cr pairs at 3.27 Å, none at 5.32 Å and 1/3 at 5.67 Å (0.6 μB on Cr)", "energy_meV_per_magnetic_atom": -1.5}, {"order": "no moments", "energy_meV_per_magnetic_atom": 0}]}, "structure": {"cell": {"a": 3.293, "c": 10.68}, "sites": [["Cr", "2b", 0, 0, 0.25], ["Ni", "2a", 0, 0, 0], ["P", "4f", "1/3", "2/3", 0.1214]], "relaxed_in": "r²SCAN", "starting_structure": "a guess, made by putting other elements into another crystal's structure, and relaxing or resizing it with learned potentials"}, "ground_state": {"method": "r²SCAN", "program": "dft", "energy_above_hull_meV_per_atom": 106}, "notes_on_the_results": {"notes": ["By their coarse meshes of k-points, the list's energies can be several meV off.", "Another structure of this formula, one from our own calculations in space group Pmn2_1, lies 62 meV per atom below the crystal.", "Spins are opposed in 2/3 of the Cr–Cr pairs at 3.29 Å.", "This is the lowest state found from 15 collinear starts. The list's distances and energies, per Cr, are from rougher runs with fewer k-points, on the structure relaxed from parallel spins. With the two compared states relaxed and with the full k-points, this state lies 21 meV per Cr below the state without moments.", "In its magnetic order, a distortion strains the crystal by up to 0.5% and shifts atoms by up to 0.01 Å, which is averaged out in the structure that is given."]}}